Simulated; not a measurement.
{"formula": "CuIn2PS2", "space_group": "I-4m2", "property": "quasiparticle band gap", "method": {"name": "G₀W₀ from HSE06 with the DFT code's correction for the incomplete basis, without phonons or spin–orbit coupling, but for the values that name the coupling", "program": "The DFT code, with the basis correction from", "known_error": "In our tests on 40 compounds of Cu, G₀W₀ from HSE06 with the basis correction and the self-energy's diagonal alone missed 27 measured band gaps by 0.2 eV on average (by 5% in the median) and by 0.9 at worst, and was too wide in 20 and too narrow in 7. It lay from 0.15 eV above to 0.96 eV above the 13 measured optical gaps, which excitons can lower, and differed from them by 14% in the median. Spin–orbit coupling was included in 1 of those tests."}, "notes": ["For the gap with spin–orbit coupling, each band edge is moved as the coupling moves it in r²SCAN."], "structure": {"cell": {"a": 4.039, "c": 16.707}, "sites": [["Cu", "2a", 0, 0, 0], ["In", "4e", 0, 0, 0.3409], ["P", "2c", 0, 0.5, 0.25], ["S", "4f", 0, 0.5, 0.5699]], "relaxed_in": "r²SCAN", "starting_structure": "a calculated one, made by putting other elements into a structure from the Materials Project or the Crystallography Open Database and relaxing it with the learned potential PET-OMat"}, "values": {"band_gap_eV": 1.17, "gap_type": "direct", "valence_top_at": "Γ", "conduction_bottom_at": "Γ", "least_direct_gap_eV": 1.17, "numerical_error_eV": 0.25, "quasiparticle_weight_at_valence_top": 0.74, "quasiparticle_weight_at_conduction_bottom": 0.8, "gap_between_the_same_states_in_HSE06_eV": 0.98, "gap_between_the_same_states_with_bare_exchange_eV": 8.0, "band_gap_with_spin_orbit_eV": 1.15, "least_direct_gap_with_spin_orbit_eV": 1.15}, "ground_state": {"method": "r²SCAN", "program": "dft", "energy_above_hull_meV_per_atom": 16, "band_gap_eV": 0.22, "magnetic_order": "none"}, "notes_on_the_results": {"notes": ["On 147 k-points, with the screening and the empty bands cut off at 100 eV, G₀W₀'s gap is an unconverged 0.73 eV between the final edge states. Extrapolating the mesh, from 72 and 147 points, changes that by +0.01 eV. The DFT code's own correction for the incomplete basis, taken from two further runs on that finer mesh, one without it and one with it and with the program's own choice of bands and screening cutoff, changes it by +0.42 eV. The numerical error is about ±0.25 eV, mostly from the basis. The basis's share of that error isn't measured for this crystal, but is taken as 40% of the correction, and at least 0.25 eV.", "The compact d levels of Cu converge very slowly with the basis in GW, so where they form a band edge, the gap rests on the DFT code's correction for that basis, and may be off by a few tenths of an eV.", "Spin–orbit coupling changes r²SCAN's gap by under 0.02 eV.", "With the coupling, r²SCAN's least direct gap is 0.20 eV. Its bands are taken not to be inverted, since the states on the gap's two sides don't exchange their weights on the elements.", "As is usual, this G₀W₀ takes only the self-energy's diagonal, and linearises the quasiparticle equation. The weights Z are from the runs without the basis correction.", "The DFT code gives the quasiparticle levels and their correction for the basis, and our own scripts extrapolate them in k-points and interpolate them onto a denser mesh of k-points."]}, "run_times": {"this_property": ["G₀W₀@HSE06 quasiparticle energies with their ground state (6 atoms, 72 k-points, 340 bands, 100 eV screening cutoff): 81 s on 4 vCPUs (AMD EPYC).", "G₀W₀@HSE06 quasiparticle energies with their ground state (6 atoms, 147 k-points, 340 bands, 100 eV screening cutoff): 41 s on 16 vCPUs (AMD EPYC).", "r²SCAN single point with band energies, 3 runs (6 atoms): from 7 s (243 k-points, bands at 1 k-point) to 8 s (243 k-points, bands at 29 k-points) on 4 vCPUs (AMD EPYC), summing to 22 s.", "G₀W₀@HSE06 quasiparticle energies without the basis correction, with their ground state (6 atoms, 147 k-points, 340 bands, 100 eV screening cutoff): 2.6 min on 4 vCPUs (Intel Xeon).", "G₀W₀@HSE06 quasiparticle energies with the basis correction, with their ground state (6 atoms, 147 k-points, 209 bands, 100 eV screening cutoff): 2.2 min on 4 vCPUs (Intel Xeon).", "r²SCAN+SOC single point with band energies (6 atoms, 100 k-points, with a search for the band edges over many further k-points): 8 s on 16 vCPUs (AMD EPYC).", "r²SCAN+SOC single point with band energies (6 atoms, 100 k-points, bands at 8 k-points): 15 s on 4 vCPUs (AMD EPYC).", "Together these used 40 vCPU-minutes."]}}